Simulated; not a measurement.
{"formula": "TiMn12", "space_group": "P-4m2", "property": "magnetic moments under pressure", "method": {"name": "r²SCAN, from cells of slightly less and more volume with the shape and atoms relaxed, at 0 K", "program": "dft", "known_error": "In our tests of r²SCAN on three strongly magnetic metals, the net moment's fall with pressure was within 12% of the measured one in two of them, but three times too small in YFe₂, and in 29 crystals whose d ln m/d ln V was 1 or more, another meta-GGA found no magnetic order in half, and typically differed by a factor of two in the rest."}, "notes": ["r²SCAN can give V, Cr or Mn moments that are too large, or that the real metal lacks, and may then make it far too soft. In one test, on ten metals in which a third or more of the atoms were of those elements and had at least 1 μB, three bulk moduli were 24 to 43% below the measured ones, and the rest within 18%.", "The remaining notes are on the crystal's structure and ground state.", "r²SCAN can give a metal moments that are too large, or that the real one lacks, and can choose the wrong order.", "r²SCAN's large moments on Mn made several metals' volumes over 5% too large in our tests."], "values": {"log_moment_slope_with_log_volume": 0.84, "hydrostatic_bulk_modulus_GPa": 67.6}, "structure": {"cell": {"a": 8.853, "c": 4.954}, "sites": [["Ti", "2g", 0, 0.5, 0.2426], ["Mn", "4h", 0.2464, 0.2464, 0], ["Mn", "4i", 0.2517, 0.2517, 0.5], ["Mn", "4j", 0.1511, 0, 0.715], ["Mn", "4j", 0.2952, 0, 0.2162], ["Mn", "4k", 0.2199, 0.5, 0.7229], ["Mn", "4k", 0.3468, 0.5, 0.217]], "relaxed_in": "r²SCAN", "starting_structure": "a calculated one from the Open Quantum Materials Database"}, "ground_state": {"method": "r²SCAN", "program": "dft", "energy_above_hull_meV_per_atom": 99, "magnetic_order": "ferrimagnetic"}, "notes_on_the_results": {"notes": ["With 2% less and more volume (steps of 0.02 in ln V), and the shape and atoms relaxed, in the same magnetic order, the pressure changes by +1.40 and −1.31 GPa, which is a bulk modulus of 67.6 GPa. Each 1% of volume changes a by 0.33% and c by 0.35%.", "The integral of the spin density's size, which is 3.61 μB per atom, changes by −1.73% when squeezed and by +1.64% when stretched, so d ln m/d ln V is 0.84. The net moment changes by −0.026 and +0.026 μB per formula unit.", "The remaining notes are on the crystal's structure and ground state.", "The crystal's relaxation began in space group I4/mmm with 13 atoms in the primitive cell, and didn't keep that symmetry."]}, "run_times": {"this_property": ["r²SCAN relaxation in a fixed cell, 5 runs (26 atoms, 250 k-points, spin-polarised): from 80 s (1 step) to 4.3 min (6 steps) on 16 vCPUs (Intel Xeon), summing to 14 min."]}}